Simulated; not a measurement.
{"formula": "YCo2P2", "space_group": "I4/mmm", "property": "magnetic moments under pressure", "method": {"name": "r²SCAN, from cells of slightly less and more volume with the shape and atoms relaxed, at 0 K", "program": "dft", "known_error": "In our tests of r²SCAN on three strongly magnetic metals, the net moment's fall with pressure was within 12% of the measured one in two of them, but three times too small in YFe₂, and in 29 crystals whose d ln m/d ln V was 1 or more, another meta-GGA found no magnetic order in half, and typically differed by a factor of two in the rest."}, "notes": ["The remaining notes are on the crystal's structure and ground state.", "r²SCAN can give a metal moments that are too large, or that the real one lacks, and can choose the wrong order."], "caution": "The crystal's structure or ground state is in some doubt; see the notes after the results.", "values": {"log_moment_slope_with_log_volume": 1.17, "hydrostatic_bulk_modulus_GPa": 155}, "structure": {"cell": {"a": 3.839, "c": 9.314}, "sites": [["Y", "2a", 0, 0, 0], ["Co", "4d", 0, 0.5, 0.25], ["P", "4e", 0, 0, 0.3709]], "relaxed_in": "r²SCAN", "starting_structure": "a calculated one from the Open Quantum Materials Database"}, "ground_state": {"method": "r²SCAN", "program": "dft", "energy_above_hull_meV_per_atom": 0, "magnetic_order": "antiferromagnetic", "kind_of_order_is_decided_in_this_method": false}, "notes_on_the_results": {"notes": ["With 2% less and more volume (steps of 0.02 in ln V), and the shape and atoms relaxed, in the same magnetic order, the pressure changes by +3.26 and −2.92 GPa, which is a bulk modulus of 155 GPa. Each 1% of volume changes a by 0.30% and c by 0.40%.", "The integral of the spin density's size, which is 0.40 μB per atom, changes by −2.34% when squeezed and by +2.33% when stretched, so d ln m/d ln V is 1.17.", "The remaining notes are on the crystal's structure and ground state.", "The magnetic order is undecided, since the lowest states are too close to rank with confidence."]}, "run_times": {"this_property": ["r²SCAN relaxation in a fixed cell, 5 runs (10 atoms, 648 k-points, spin-polarised): from 12 s to 24 s (both of those: 3 steps) on 16 vCPUs, summing to 87 s."]}}